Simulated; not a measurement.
{"formula": "Na2OsO5(O2)", "space_group": "P2_1", "property": "Bader charges", "method": {"name": "r²SCAN, with Bader's analysis of the density", "program": "our DFT code", "known_error": "In our tests on over 100 crystals, our DFT code's and VASP's mean charges of an element differed by 0.01 e in the median, and by about 0.3 e at most, in perchlorates, where our DFT code's match a calculation with all the electrons."}, "notes": ["Sites are numbered by element in the order of the structure's list, and are given only where an element's atoms differ by 0.05 e or more.", "A Bader charge is not an oxidation state: in a salt it's usually smaller, and in an alloy it also counts how the atoms share the space.", "Our own script averages the atoms' charges, and gives any maximum of the density on a bond between two like atoms of a non-metal or metalloid to those atoms.", "The values leave out spin–orbit coupling.", "The remaining notes are on the crystal's structure and ground state.", "Where the moments lie on non-metals, the gap in r²SCAN can be far narrower than a hybrid functional's.", "r²SCAN can choose the wrong magnetic order, or give one to a crystal that really has none."], "caution": "The crystal's structure or ground state is in some doubt; see the notes after the results.", "structure": {"cell": {"a": 6.102, "b": 8.458, "c": 6.391, "beta": 88.32}, "sites": [["Na", "2a", 0.055, 0, 0.328], ["Na", "2a", 0.2443, 0.3673, 0.188], ["Os", "2a", 0.2507, 0.1485, 0.7558], ["O", "2a", 0.0602, 0.9981, 0.6913], ["O", "2a", 0.198, 0.1036, 0.0269], ["O", "2a", 0.2093, 0.3512, 0.8259], ["O", "2a", 0.2398, 0.212, 0.4873], ["O", "2a", 0.283, 0.6842, 0.6672], ["O", "2a", 0.358, 0.7241, 0.8314], ["O", "2a", 0.4788, 0.586, 0.2538]], "relaxed_in": "r²SCAN", "starting_structure": "a calculated one from the Alexandria database"}, "values": {"mean_charges_e": {"Na": 0.9, "Os": 2.9, "O": -0.67}, "charges_of_unlike_sites_e": {"O1": -0.96, "O2": -0.95, "O3": -0.97, "O4": -0.97, "O5": -0.01, "O6": -0.01, "O7": -0.84}, "mean_basin_volumes_Å3": {"Na": 9.0, "Os": 10.9, "O": 17.5}}, "ground_state": {"method": "r²SCAN", "program": "our DFT code", "energy_above_hull_meV_per_atom": 33, "magnetic_order": "ferromagnetic", "kind_of_order_is_decided_in_this_method": false}, "notes_on_the_results": {"notes": ["The basins leave out 8% of the cell, where the density is under 0.001 electrons per bohr³.", "The remaining notes are on the crystal's structure and ground state.", "Learned potentials relaxed some other structures of this formula and put them higher, and DFT didn't calculate them, so one may still be lower.", "The magnetic order is undecided, since the lowest states are too close to rank with confidence.", "The gap depends on the order: in r²SCAN and on the same k-points, another state, with opposed spins and no net moment, has a gap that is 0.05 eV wider."]}, "run_times": {"this_property": ["Our DFT code, r²SCAN single point with Bader charges (20 atoms, 108 k-points, spin-polarised): 27 s on 16 vCPUs (AMD EPYC)."]}}